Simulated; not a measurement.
{"material": "amorphous In₇₉Sn₁₂Al₉ oxide", "family": "amorphous oxide semiconductors", "design": {"base": "In", "second": "Al", "second_percent": 9, "third": "Sn", "third_percent": 12, "fourth": null, "fourth_percent": 0}, "nominal_atomic_percent": {"Al": 3.52, "In": 30.86, "O": 60.94, "Sn": 4.69}, "method": "One cell of this glass, which learned potentials quenched from the melt and DFT then relaxed. One cell's values scatter about the glass's. Springs kept the hot anions from pairing. So fast a quench leaves more disorder than a real glass has, and the composition may really crystallise or unmix. VASP then calculated the cells in r²SCAN+rVV10 at one k-point, without spin. A cell counts as relaxed if no force is over 0.15 eV/Å. A learned potential proposes how the ions follow a strain or a field, and directions in which it slides are pinned. That can leave one cell's modulus a fifth too high. The moduli are Voigt's averages, an upper bound. Neighbours are counted within 1.32 times the cation's usual distance to its three nearest anions, and their means are over the cations. The mean bond length averages each kind of bond's median. The formation energy is from the elements' crystals and molecules, whose runs had their own cutoff and k-meshes, with no correction. The electrons' responses are plain r²SCAN's. The spectrum is of independent electrons on a finer mesh, with the empty bands raised by HSE06's shift. Tauc's line is fitted where α is 30,000 to 200,000 per cm, and no gap is given where it ends well below the cells' lowest transitions. The index is at 633 nm, from ε∞ in a finite field, with that spectrum's dispersion.", "check_against_measurements": {"summary": "Against measurements on dense films and bulk glasses of oxides and oxynitrides, this method's mean error, and its root-mean-square error in a change, were: density 1% low and 5% (45 cases); Young's modulus 18% low and 21% (29 cases); index 1% high and 3% (34 cases); dielectric constant κ 3% low and 37% (76 cases); Tauc gap 13% low and 23% (31 cases, and 1 with no value). Over amorphous materials of all sorts, they were 1% high and 2% for 50 bond lengths, and 1% high and 13% for 53 coordination numbers. No formation energy or thermal conductivity was compared.", "properties": {"density": {"bar": "met", "least_change_taken_as_resolved": "12%"}, "Young's modulus": {"bar": "missed, with an error in a change of 21% (23% among films), against a bar of 11% and 64% for predicting no change", "least_change_taken_as_resolved": "26%"}, "refractive index": {"bar": "missed, with an error in a change of 4.1% among films, against a bar of 3.5% and 19% for predicting no change", "least_change_taken_as_resolved": "7%"}, "dielectric constant κ": {"bar": "missed, with an error in a change of 37% (45% among films), against a bar of 15% and 90% for predicting no change", "least_change_taken_as_resolved": "57%"}, "mean bond length": {"bar": "missed, with an error in a change of 2.7% among films, against a bar of 2% and 22% for predicting no change", "least_change_taken_as_resolved": "4%"}, "mean coordination number": {"bar": "missed, with an error in a change of 13% (15% among films), against a bar of 10% and 69% for predicting no change", "least_change_taken_as_resolved": "17%"}}}, "atoms_in_the_cell": {"Al": 3, "In": 31, "O": 61, "Sn": 5}, "density_g_per_cm3": 6.715, "youngs_modulus_gpa": 121.17, "mean_coordination": 5.667, "mean_bond_length_angstrom": 2.124, "formation_energy_ev_per_atom": -1.904, "bulk_modulus_gpa": 124.248, "shear_modulus_gpa": 45.298, "failures": [], "structure_from_the_learned_potential": {"cubic_cell_side_angstrom": 10.906, "positions_angstrom": {"Al": [[6.385, 5.587, 9.298], [3.656, 10.254, 5.657], [2.409, 7.104, 1.186]], "In": [[9.237, 9.179, 6.182], [1.3, 4.901, 6.606], [2.315, 9.779, 10.662], [7.506, 2.413, 1.492], [0.221, 6.761, 9.226], [4.942, 8.027, 10.313], [8.293, 7.633, 3.57], [2.59, 1.811, 8.167], [1.127, 1.659, 5.204], [7.215, 4.727, 3.601], [1.583, 3.78, 0.69], [8.685, 1.561, 6.162], [3.391, 7.677, 7.397], [7.444, 10.297, 0.796], [6.38, 7.896, 6.507], [8.492, 5.284, 6.74], [1.392, 8.523, 4.36], [4.666, 2.52, 3.625], [10.32, 3.853, 3.459], [10.404, 0.738, 0.003], [10.488, 8.235, 1.293], [10.507, 3.496, 8.759], [5.809, 10.707, 8.195], [1.944, 0.723, 2.231], [0.844, 10.118, 7.645], [9.763, 10.822, 3.365], [4.824, 5.066, 1.117], [4.475, 1.978, 10.853], [4.87, 8.037, 3.028], [9.01, 5.402, 0.495], [7.465, 2.692, 9.015]], "O": [[3.471, 9.159, 4.222], [8.893, 3.258, 7.345], [0.583, 2.077, 1.319], [4.7, 6.446, 8.777], [2.88, 5.654, 0.137], [7.587, 9.468, 7.453], [0.897, 10.733, 3.875], [6.036, 3.816, 2.176], [3.586, 6.278, 2.516], [6.496, 6.583, 3.066], [1.096, 3.881, 4.806], [6.58, 1.533, 10.754], [1.299, 7.662, 2.471], [9.454, 6.557, 2.162], [3.687, 8.357, 1.034], [0.621, 10.184, 1.077], [4.779, 6.612, 6.061], [10.026, 1.948, 4.406], [6.27, 3.503, 5.059], [4.87, 0.541, 5.055], [2.285, 3.273, 9.671], [3.487, 4.002, 7.307], [2.041, 6.156, 8.203], [5.972, 9.714, 2.159], [6.304, 1.417, 2.909], [9.4, 2.184, 9.862], [2.011, 8.928, 6.425], [3.917, 4.315, 4.501], [4.77, 9.393, 6.861], [0.979, 4.845, 2.361], [10.257, 8.517, 8.058], [6.428, 8.742, 4.543], [1.227, 7.781, 10.78], [9.386, 7.306, 10.409], [10.265, 0.138, 6.553], [1.819, 6.472, 5.21], [0.932, 2.803, 7.262], [4.379, 1.146, 8.923], [6.521, 4.681, 7.611], [8.795, 9.228, 2.206], [9.019, 10.082, 10.291], [7.327, 6.977, 8.428], [8.863, 0.842, 1.631], [3.602, 3.23, 1.423], [3.433, 8.932, 9.142], [10.133, 8.686, 4.422], [8.758, 3.937, 2.052], [7.78, 4.561, 9.942], [8.147, 10.878, 4.812], [6.095, 6.422, 0.068], [7.054, 1.312, 7.552], [3.347, 0.394, 0.754], [6.456, 9.425, 9.909], [2.698, 1.854, 3.762], [8.232, 7.195, 5.78], [2.462, 0.535, 6.469], [8.942, 4.818, 4.719], [5.093, 4.074, 9.969], [10.413, 5.449, 7.661], [1.251, 0.312, 9.324], [10.882, 4.841, 10.398]], "Sn": [[3.403, 4.913, 9.184], [5.052, 4.608, 6.195], [2.339, 5.235, 3.754], [8.371, 8.574, 9.155], [6.314, 10.65, 3.961]]}}, "structure_relaxed_by_dft": {"cubic_cell_side_angstrom": 10.881, "positions_angstrom": {"Al": [[6.383, 5.578, 9.277], [3.637, 10.236, 5.642], [2.397, 7.086, 1.187]], "In": [[9.215, 9.183, 6.154], [1.28, 4.894, 6.598], [2.304, 9.76, 10.645], [7.508, 2.407, 1.445], [0.221, 6.754, 9.208], [4.928, 8.015, 10.288], [8.266, 7.601, 3.566], [2.594, 1.824, 8.141], [1.099, 1.648, 5.21], [7.217, 4.69, 3.591], [1.585, 3.769, 0.696], [8.635, 1.585, 6.117], [3.371, 7.655, 7.363], [7.415, 10.27, 0.791], [6.359, 7.872, 6.487], [8.474, 5.287, 6.726], [1.38, 8.508, 4.352], [4.65, 2.499, 3.58], [10.307, 3.849, 3.438], [10.386, 0.736, 10.874], [10.453, 8.22, 1.3], [10.432, 3.496, 8.751], [5.792, 10.679, 8.165], [1.942, 0.714, 2.249], [0.845, 10.111, 7.635], [9.738, 10.807, 3.342], [4.841, 5.08, 1.143], [4.446, 1.994, 10.824], [4.851, 8.016, 3.028], [8.98, 5.401, 0.497], [7.407, 2.689, 8.976]], "O": [[3.453, 9.151, 4.199], [8.858, 3.26, 7.323], [0.579, 2.074, 1.333], [4.702, 6.443, 8.752], [2.889, 5.644, 0.141], [7.566, 9.447, 7.43], [0.886, 10.707, 3.889], [6.045, 3.793, 2.155], [3.576, 6.273, 2.52], [6.463, 6.538, 3.054], [1.093, 3.868, 4.804], [6.548, 1.516, 10.706], [1.29, 7.641, 2.47], [9.434, 6.535, 2.171], [3.674, 8.339, 1.03], [0.614, 10.162, 1.096], [4.769, 6.578, 6.035], [9.982, 1.951, 4.382], [6.283, 3.459, 5.053], [4.864, 0.538, 5.04], [2.369, 3.234, 9.697], [3.488, 3.978, 7.298], [2.04, 6.133, 8.192], [5.931, 9.683, 2.139], [6.316, 1.409, 2.887], [9.338, 2.174, 9.857], [2.004, 8.921, 6.402], [3.929, 4.294, 4.483], [4.749, 9.362, 6.838], [0.985, 4.847, 2.356], [10.241, 8.504, 8.033], [6.402, 8.708, 4.524], [1.224, 7.764, 10.759], [9.361, 7.29, 10.388], [10.245, 0.177, 6.541], [1.83, 6.462, 5.212], [0.921, 2.816, 7.282], [4.372, 1.137, 8.899], [6.505, 4.663, 7.6], [8.742, 9.198, 2.201], [9.008, 10.054, 10.266], [7.33, 6.95, 8.397], [8.851, 0.835, 1.612], [3.605, 3.232, 1.465], [3.404, 8.912, 9.111], [10.111, 8.658, 4.399], [8.755, 3.921, 2.033], [7.783, 4.552, 9.904], [8.125, 10.837, 4.803], [6.109, 6.418, 0.072], [7.02, 1.309, 7.508], [3.335, 0.405, 0.756], [6.445, 9.396, 9.878], [2.692, 1.837, 3.786], [8.214, 7.18, 5.756], [2.456, 0.538, 6.466], [8.937, 4.8, 4.716], [5.113, 4.082, 9.953], [10.381, 5.453, 7.652], [1.236, 0.331, 9.323], [10.87, 4.826, 10.381]], "Sn": [[3.413, 4.907, 9.169], [5.053, 4.573, 6.175], [2.344, 5.216, 3.756], [8.358, 8.557, 9.123], [6.297, 10.618, 3.939]]}}, "run_times": ["melt and quench on the learned potential PET-MAD-S 1.6 (with VASP's single points, to correct its pressure), 6 runs (97 to 102 atoms): 2,483 to 5,003 s each on 16 vCPUs (AMD EPYC, Intel Xeon).", "r²SCAN+rVV10 relaxation in VASP, 6 runs (97 to 102 atoms): 737 to 3,327 s each on 16 vCPUs (AMD EPYC, Intel Xeon).", "r²SCAN response to a field in VASP, 4 runs (97 to 100 atoms): 2,887 to 3,594 s each on 16 vCPUs (AMD EPYC).", "r²SCAN+rVV10 force constants in VASP, 4 runs (97 to 100 atoms): 1,154 to 1,414 s each on 16 vCPUs (AMD EPYC).", "r²SCAN+rVV10 elastic constants in VASP, 4 runs (97 to 100 atoms): 1,285 to 1,902 s each on 16 vCPUs (AMD EPYC, Intel Xeon).", "HSE06 levels in VASP, 4 runs (97 to 100 atoms): 232 to 571 s each on 16 vCPUs (AMD EPYC).", "r²SCAN optical spectrum in VASP, 4 runs (97 to 100 atoms): 1,607 to 2,436 s each on 16 vCPUs (AMD EPYC).", "r²SCAN+rVV10 elastic constants in VASP, with no result, 2 runs: 2,034 to 2,047 s each on 16 vCPUs (AMD EPYC)."]}